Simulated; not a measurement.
{"formula": "LaC", "space_group": "C2/m", "property": "relaxed structure and formation energy", "method": {"name": "r²SCAN+rVV10", "program": "dft", "known_error": "On layered crystals in our tests, it missed measured formation enthalpies by 0.08 eV per atom and volumes by 1.9% on average. Its competing phases and elements may have used one too. Put on one zero, their energies agreed within 0.13 meV per atom in nine of ten, but about one magnetic run in fifty ended in another state."}, "notes": ["DFT took every step of the relaxation. No distortion of lower symmetry was looked for, except any that an order of spins or orbitals brings, so the crystal may be unstable against one.", "The hull is built from a list of measured and predicted phases of these elements, in the same method. Most of those were relaxed by a learned potential and then loosely by DFT, which in a few left the potential's cell as it was.", "The states at the Fermi level are averaged over about 0.1 eV."], "structure": {"cell": {"a": 7.831, "b": 3.772, "c": 6.733, "beta": 94.69}, "sites": [["La", "4i", 0.1302, 0, 0.2829], ["C", "4i", 0.4206, 0, 0.4532]], "relaxed_in": "r²SCAN+rVV10", "before_relaxation": {"source": "a calculated one from the Alexandria database", "space_group": "P-1", "cell": {"a": 3.801, "b": 4.322, "c": 7.037, "alpha": 79.34, "beta": 75.56, "gamma": 64.79}, "sites": [["La", "2i", 0.2247, 0.2451, 0.2873], ["C", "2i", 0.4401, 0.6612, 0.4536]]}}, "values": {"formation_energy_eV_per_atom": -0.28, "energy_above_hull_meV_per_atom": 7, "cohesive_energy_eV_per_atom": 6.25, "band_gap_eV": 0.0, "states_at_fermi_level_per_eV_per_atom": 0.52, "unenhanced_sommerfeld_coefficient_mJ_per_K2_per_mol_of_atoms": 1.23, "density_g_per_cm3": 5.06, "volume_Å3_per_atom": 24.78, "magnetic_order": "none", "dimensions_of_bonding": 2, "is_polar": false, "nearest_neighbours_Å": {"C–C": 1.35, "La–C": 2.46}, "neighbours": {"La": "5 C (1 at 2.46, 2 at 2.64 and 2 at 2.81 Å) and 5 La (1 at 3.70, 2 at 3.77 and 2 at 3.84 Å)", "C": "1 C at 1.35 Å and 5 La (1 at 2.46, 2 at 2.64 and 2 at 2.81 Å)"}, "lowest_mixture_of_other_formulas": [{"formula": "La4C5", "space_group": "Pbam", "share_of_atoms": 0.75, "formation_energy_eV_per_atom": -0.309, "structure_is_by_analogy": true}, {"formula": "La2C", "space_group": "R-3m", "share_of_atoms": 0.25, "formation_energy_eV_per_atom": -0.22, "structure_is_by_analogy": true}], "energy_above_that_mixture_meV_per_atom": 7}, "notes_on_the_results": {"notes": ["The crystal's relaxation began in space group P-1 with 4 atoms in the primitive cell, and ended within 0.03 Å of the higher symmetry of space group C2/m.", "Through its 5 C, La shares a face with 1 La, edges with 6 La, and corners with 4 La (La–C–La 111°).", "The strongest bonds, judged by their lengths, form layers, and the shortest contact between those is La–La at 4.17 Å.", "The formation energy is relative to double hcp La and graphite.", "Another structure of this formula, one from Alexandria in space group P-1, lies 2 meV per atom above the crystal, which counts as a tie, and has nearly the same volume.", "No lower state came from starting with parallel spins."]}, "run_times": {"relaxation_and_ground_state": ["The learned potential PET-MAD, first guess at the structure, which DFT may not use (4 atoms): 16 s on 4 vCPUs (AMD EPYC).", "r²SCAN+rVV10 single point, 4 runs (4 atoms): from 11 s (360 k-points, light settings) to 17 s (96 k-points, spin-polarised) on 4 vCPUs (AMD EPYC), summing to 55 s.", "r²SCAN+rVV10 single point, 5 runs (4 atoms, spin-polarised, light settings): from 8 s to 10 s (both of those: 384 k-points) on 16 vCPUs (AMD EPYC), summing to 44 s.", "r²SCAN+rVV10 relaxation, 9 runs (4 atoms): from 6 s (144 k-points, 3 steps) to 2.8 min (2,304 k-points, spin-polarised, 7 steps) on 16 vCPUs (AMD EPYC), summing to 6.4 min.", "r²SCAN+rVV10 single point with band energies (4 atoms, 486 k-points, bands at 1,174 k-points): 11 s on 16 vCPUs (AMD EPYC).", "Together these used 2.0 vCPU-hours."]}}